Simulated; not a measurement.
{"material": "an amorphous solid of 43.1% SiO₂, 56.9% PbO by moles", "nominal_atomic_percent": {"O": 58.86, "Pb": 23.41, "Si": 17.73}, "how_its_cells_were_made": "The learned potential PET-MAD-S 1.6 cooled 6 melts of about 101 atoms (starting temperature 3800 to 4200 K) at 83 to 91 K/ps, with its pressure corrected to DFT's, to 45% of their starting temperature, and then to 300 K in a few ps. VASP, in r²SCAN+rVV10 without spin, then relaxed each glass's atoms and volume at 0 K. Springs kept the hot anions from pairing. So fast a quench leaves more disorder than a real glass has, and the composition may really crystallise or unmix.", "cell": "Number 6 of 6. One cell's values scatter about the glass's.", "atoms_in_the_cell": {"O": 59, "Pb": 23, "Si": 18}, "structure": {"method": "A learned potential's quench, last relaxed in r²SCAN+rVV10 by our DFT code.", "cubic_cell_side_angstrom": 11.943, "positions_angstrom": {"O": [[4.16, 0.25, 5.48], [0.51, 9.78, 7.03], [8.61, 3.63, 9.05], [6.21, 4.64, 9.09], [2.28, 7.85, 8.08], [11.89, 1.92, 9.09], [9.38, 2.66, 1.6], [0.31, 2.04, 1.27], [3.75, 4.01, 9.94], [8.05, 10.14, 7.98], [10.14, 1.06, 10.99], [1.72, 5.64, 2.75], [8.8, 5.02, 0.69], [6.39, 11.13, 6.23], [2.35, 5.08, 5.83], [2.18, 2.79, 4.34], [4.25, 3.23, 5.79], [6.39, 10.28, 10.55], [4.72, 8.83, 7.78], [0.95, 7.65, 5.41], [4.34, 6.34, 8.74], [11.67, 0.5, 3.62], [4.91, 10.75, 0.73], [7.12, 5.53, 4.67], [2.45, 11.63, 7.78], [6.42, 1.43, 4.73], [2.22, 9.54, 0.15], [4.89, 4.84, 3.56], [10.77, 5.16, 9.36], [0.73, 7.77, 1.42], [11.21, 7.71, 8.72], [2.71, 9.02, 2.66], [11.26, 11.38, 9.08], [5.16, 5.76, 11.25], [5.68, 11.03, 3.64], [9.62, 4.83, 3.17], [9.79, 4.51, 6.8], [1.74, 2.86, 11.28], [6.6, 6.45, 2.17], [3.84, 8.5, 10.2], [0.63, 10.13, 4.52], [11.75, 5.43, 0.9], [8.39, 0.69, 7.18], [2.08, 2.67, 7.08], [9.88, 7.24, 11.03], [0.49, 10.42, 1.94], [10.24, 10.22, 3.29], [7.17, 3.9, 2.55], [8.87, 6.34, 8.63], [6.91, 3.35, 7.04], [2.36, 6.01, 0.18], [10.51, 8.76, 5.44], [7.46, 11.79, 0.42], [8.35, 8.48, 4.0], [0.74, 0.4, 11.13], [6.99, 9.15, 1.04], [2.79, 0.83, 0.71], [8.82, 10.76, 5.41], [6.55, 1.97, 9.4]], "Pb": [[3.16, 10.06, 6.38], [0.03, 2.71, 3.4], [3.53, 3.97, 0.26], [7.24, 6.66, 11.92], [0.62, 9.4, 9.31], [6.77, 8.7, 8.98], [0.35, 0.36, 7.13], [4.52, 2.56, 3.59], [10.17, 6.96, 1.34], [4.04, 1.33, 7.55], [9.5, 0.38, 1.22], [2.9, 6.75, 4.18], [6.29, 8.7, 3.16], [7.99, 0.24, 9.78], [9.32, 6.08, 5.02], [5.53, 5.08, 6.33], [3.97, 7.77, 0.32], [8.34, 2.29, 5.63], [3.44, 11.12, 10.95], [3.61, 11.3, 2.58], [1.36, 3.69, 9.16], [0.83, 6.31, 7.22], [10.74, 3.53, 11.71]], "Si": [[7.95, 11.15, 6.73], [4.85, 5.18, 9.77], [9.41, 9.55, 4.52], [5.71, 11.94, 4.98], [9.48, 4.8, 8.33], [10.22, 6.77, 9.55], [2.6, 3.48, 5.75], [1.41, 1.5, 0.21], [6.43, 5.23, 3.21], [3.76, 7.89, 8.71], [1.2, 6.16, 1.32], [1.53, 9.21, 1.57], [7.04, 3.28, 8.67], [6.49, 10.5, 0.25], [11.74, 10.9, 3.34], [0.16, 9.05, 5.64], [11.45, 0.7, 10.07], [8.73, 4.08, 2.05]]}}, "density": {"method": "The volume that VASP's r²SCAN+rVV10 gave after the learned potential's quench.", "known_error": "It was 4% from the measured density (root mean square) in 45 oxide glasses and dense films.", "g_per_cm3": 6.06}, "thermal_conductivity": {"method": "Calculated by the harmonic theory of Allen and Feldman, in r²SCAN+rVV10 without spin, by our plane-wave PAW DFT code. That relaxed the cell's atoms again at its volume, to 0.003 eV/Å, and found its force constants by perturbation theory, at 500 eV and Γ. They were interpolated to 4×4×4 wavevectors, with the long-ranged forces of the Born charges. A mode's diffusivity sums its couplings to the others by the heat flux, and we gave that sum's delta function a Gaussian's standard deviation of 1 meV, which is four spacings of the lower half of the modes. The modes have Bose–Einstein statistics, and the structure is frozen at every temperature. Anharmonicity, the long free paths of sound waves, any electrons' heat and a film's interfaces are left out.", "known_error": "It usually reads low, and it failed its check on films. For about 55 bulk oxide glasses at room temperature, it gave a median 0.8 of the measured value, and 0.65 to 1.1 for eight in ten. About a quarter of those were measured as diffusivities, which we multiplied by our own heat capacities. For 19 oxide and nitride films the median was 0.8 too, but that range was 0.5 to 1.6, and it predicted the changes between one laboratory's films no better than assuming none. In–Zn and In–Ga–Zn oxides read 0.45 to 0.75, and no oxide of Hf or Zr could be checked. Other temperatures are nearly unchecked, and the cold values can be much lower still, as Si₃N₄'s was at 100 K.", "at_300_k_w_per_m_k": 0.381, "along_x_y_and_z_at_300_k_w_per_m_k": [0.396, 0.388, 0.36], "by_temperature_w_per_m_k": {"100 K": 0.245, "150 K": 0.3, "200 K": 0.336, "250 K": 0.362, "300 K": 0.381, "400 K": 0.407, "500 K": 0.424, "600 K": 0.434}}, "dielectric_response": {"method": "Perturbation theory in r²SCAN+rVV10 by our DFT code, on a shifted 2×2×2 mesh, with the ions' part from the harmonic modes at Γ. One soft mode can dominate that part in a cell.", "known_error": "These weren't themselves checked against measurements. In 356 oxide cells both constants were a median 2% above those of a method in VASP, whose static constant erred by about 25% against measured oxides. That one was 1.6 to 1.8 times too high for five of nine films with much La or Zr, and only 0.4 to 0.6 of the four highest measured constants, those of Nb₂O₅, SrTa₂O₆, LaLuO₃ and a bismuth borate.", "electronic_dielectric_constant": 3.62, "static_dielectric_constant": 12.8, "mean_born_charges_e": {"O": -2.11, "Pb": 2.85, "Si": 3.27}}, "run_times": ["r²SCAN+rVV10 relaxation, perturbation theory with a field and Allen–Feldman sums in our DFT code (100 atoms): 626 s on 16 vCPUs (AMD EPYC)."]}